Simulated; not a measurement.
{"material": "amorphous Si₂N₂O", "defect": "N vacancy", "method": "These results are calculated by density functional theory, in the hybrid HSE06 unless a key names another functional. The film is modelled by 6 periodic cells, with no surface, which were chosen from 32 for a low energy, a wide gap and few dangling bonds. First the learned potential PET-MAD-S 1.6 quenched 1 from the melt at about 60 K/ps, with springs to keep hot anions from pairing; learned NEP potentials quenched 5 from the melt at about 4 K/ps and a chosen density, with springs against gas molecules, and the learned PET-MAD-S 1.6 annealed those. r²SCAN then aged each by keeping whichever of over 100 local disturbances lowered it, and r²SCAN+rVV10 relaxed it to zero stress. Plain r²SCAN then relaxed its atoms once more. Each site is a random N atom of a cell. The film only relaxes about the defect, and isn't melted or annealed with it. The search can move the defect by a bond or more, and to another place at each charge. Our plane-wave PAW DFT code relaxed each charge at fixed volume and spin, first in r²SCAN (500 eV) from distorted starts and from the neighbouring charges' structures, and then in HSE06 (450 eV) from the best of those, at the k-point (¼, ¼, ¼), with Γ too for the band edges. Spin–orbit coupling and zero-point motion are left out. Charged cells have Kumagai and Oba's correction, and vertical levels that of Gake et al., both in our own code, with the film's dielectric constants from perturbation theory in r²SCAN, at Γ in one to three of its cells.", "known_error": "In our tests, mostly on vacancies, H and main-group guests in oxides and nitrides, a site's thermodynamic level in HSE06 moved by 0.05 eV in VASP at the same structures (root mean square), by 0.2 in a cell four times as large, and by 0.2 with 60% more starts, which moved a mean of six sites by 0.1. Most hardly moved, and a few by 1 eV or more. Those starts moved HSE06's vertical levels by 0.4 eV, and formation energies in both HSE06 and r²SCAN by 0.2, apart from two sites in Si₃N₄. Where we compared them, HSE06's gaps of such cells lay from about 1.5 eV under measured ones (SiO₂ and AlN) to about 1 over (Nb₂O₅), so whether a level near an edge is in a real film's gap isn't settled.", "check_against_measurements": "We found no measured level of an identified defect in an amorphous nitride. In HSE06, eleven vertical levels in amorphous oxides were 0.9 eV from measured absorption, photoemission and detrapping energies (root mean square), which misses our bar of 0.6, though an absorption also has the attraction that these leave out. The error in a change was 1.2 eV, against 2.1 for predicting none. HSE06's thermodynamic levels in two silicate glasses failed against redox potentials in melts: under 80% of pairs were in order, and changes were worse than predicting none. A melt compensates each charge and these cells don't, and the errors follow the defect's charge, by about 1 eV for each unit.", "warnings": ["Some of these results are doubtful; see the notes after them."], "definitions": "A level is the Fermi level at which two relaxed charges are equal in energy, whatever barrier lies between them. A vertical level keeps the atoms of its first charge, and has no attraction between electron and hole. Each method's edges are its own highest filled and lowest empty levels of the same cell with nothing added. They can be tail states, and they and the film's own traps can lie on the miscoordinated atoms that a fast quench leaves. U is the level at which a charge gains an electron less that at which it loses one. It is given only at sites where every carrier is on or beside the defect, so its mean needn't be the difference of the mean levels. A carrier counts as spread if under about half of it lies in a sphere of 15 atoms' volume. So small a cell can't hold a shallow, hydrogen-like state. A state with no unpaired electron is spin-restricted. Each method has its own state of each charge, which is the lowest that it found, except that one with a spread carrier has to be 0.7 eV lower to count, and one with a carrier trapped elsewhere 0.5 eV. Charges that weren't tried can be lower, as the film itself can trap further carriers. A bond is any contact within 0.45 Å of the covalent radii's sum that no third atom bridges at over 80°. Formation energies have the Fermi level at the method's own valence edge, and exchange atoms with N₂ molecules. They leave out what the glass itself gained, where undoing the defect shows a gain. That as first relaxed is of the vacancy where it was made, with no search. An atom's spin or share is that in its Voronoi cell.", "charges_tried": ["+2", "+1", "0", "−1"], "charges_left_out_as_too_large_for_the_cell": ["+3"], "site": "12 of 12", "place_angstrom": [6.38, 7.42, 2.72], "bonds_of_the_N_that_was_there_in_r2scan": "Si at 1.68, Si at 1.72, Si at 1.75 Å", "the_host_cells_atoms_by_number_of_bonds_in_r2scan": {"N": {"3": 44}, "O": {"2": 20, "3": 2}, "Si": {"4": 42, "5": 2}}, "structure_before_relaxing_made_from_the_r2scan_host": {"lattice_angstrom": [[10.602, 0.083, -0.054], [0.084, 11.062, -0.032], [-0.054, -0.032, 10.816]], "positions_angstrom": {"N1": [1.18, 4.73, 6.43], "N2": [1.58, 5.72, 3.87], "N3": [7.95, 3.45, 2.6], "N4": [6.39, 2.63, 0.89], "N5": [0.71, 10.54, 4.69], "N6": [7.68, 6.04, 6.36], "N7": [5.09, 1.87, 3.32], "N8": [0.5, 0.35, 10.41], "N9": [1.75, 10.67, 7.6], "N10": [3.73, 3.99, 5.15], "N11": [10.57, 3.55, 3.62], "N12": [10.17, 7.51, 6.52], "N13": [0.47, 1.92, 6.33], "N14": [1.13, 6.64, 10.46], "N15": [5.77, 1.3, 9.47], "N16": [9.42, 2.08, 1.14], "N17": [5.32, 9.5, 9.59], "N18": [10.58, 5.58, 1.64], "N19": [3.13, 9.51, 5.32], "N20": [7.07, 0.59, 7.64], "N21": [2.62, 10.17, 10.61], "N22": [6.09, 7.38, 8.45], "N23": [8.04, 8.15, 4.47], "N24": [5.72, 9.97, 3.44], "N25": [0.22, 8.9, 9.09], "N26": [7.38, 8.5, 0.16], "N27": [8.34, 10.9, 10.56], "N28": [8.08, 9.09, 7.98], "N29": [3.73, 8.57, 7.42], "N30": [8.54, 4.3, 10.58], "N31": [3.04, 10.73, 2.77], "N32": [9.77, 10.49, 6.89], "N33": [2.86, 6.34, 1.61], "N34": [1.71, 4.02, 0.22], "N35": [4.87, 0.29, 1.04], "N36": [4.46, 8.61, 1.33], "N37": [9.27, 6.07, 4.09], "N38": [8.59, 10.11, 2.65], "N39": [3.58, 7.42, 9.87], "N40": [3.68, 2.65, 10.72], "N41": [8.71, 1.93, 9.42], "N42": [9.44, 1.37, 3.97], "N43": [8.12, 6.32, 1.61], "O44": [0.46, 10.69, 2.09], "O45": [4.87, 2.58, 7.28], "O46": [5.35, 7.4, 5.78], "O47": [2.03, 2.79, 8.4], "O48": [5.41, 4.29, 3.02], "O49": [7.57, 10.56, 5.29], "O50": [3.0, 5.02, 9.05], "O51": [4.33, 0.14, 7.2], "O52": [5.16, 5.25, 7.16], "O53": [7.67, 3.92, 7.96], "O54": [6.46, 3.69, 5.6], "O55": [5.51, 6.3, 0.45], "O56": [1.63, 7.01, 8.02], "O57": [2.65, 6.65, 5.86], "O58": [9.03, 3.58, 5.77], "O59": [1.61, 8.43, 3.27], "O60": [1.81, 1.58, 1.53], "O61": [2.93, 3.52, 2.62], "O62": [3.9, 7.56, 3.81], "O63": [10.26, 3.92, 8.35], "O64": [10.0, 8.79, 0.72], "O65": [9.3, 6.73, 10.06], "Si66": [0.99, 6.46, 6.71], "Si67": [0.83, 3.27, 7.41], "Si68": [1.46, 5.56, 0.87], "Si69": [4.6, 0.22, 2.77], "Si70": [0.49, 0.11, 6.39], "Si71": [4.19, 3.35, 3.59], "Si72": [10.58, 5.25, 3.33], "Si73": [7.97, 6.9, 3.22], "Si74": [5.02, 3.87, 6.34], "Si75": [5.09, 8.48, 2.91], "Si76": [1.33, 10.3, 9.33], "Si77": [4.08, 7.1, 0.64], "Si78": [2.56, 2.9, 1.18], "Si79": [10.09, 2.6, 5.0], "Si80": [8.82, 3.58, 9.04], "Si81": [7.42, 0.81, 9.34], "Si82": [8.55, 9.61, 0.88], "Si83": [2.66, 3.58, 9.68], "Si84": [7.76, 4.31, 6.38], "Si85": [2.15, 9.88, 3.95], "Si86": [10.47, 7.86, 10.28], "Si87": [4.6, 8.18, 8.77], "Si88": [8.03, 3.11, 0.84], "Si89": [3.24, 10.12, 6.94], "Si90": [9.8, 8.94, 7.67], "Si91": [5.43, 1.14, 7.81], "Si92": [4.38, 9.95, 0.17], "Si93": [2.38, 5.04, 5.22], "Si94": [8.05, 10.49, 6.83], "Si95": [1.72, 11.09, 1.07], "Si96": [9.41, 2.57, 2.75], "Si97": [3.81, 7.97, 5.78], "Si98": [6.9, 8.67, 9.28], "Si99": [6.31, 2.99, 2.57], "Si100": [2.34, 6.48, 9.31], "Si101": [8.84, 7.02, 5.48], "Si102": [10.1, 10.91, 3.35], "Si103": [6.14, 6.57, 6.96], "Si104": [2.43, 7.05, 3.11], "Si105": [5.16, 1.74, 0.12], "Si106": [7.42, 9.69, 3.92], "Si107": [9.22, 5.72, 0.52], "Si108": [6.75, 7.16, 1.07], "Si109": [9.57, 1.02, 10.62]}}, "gap_in_hse06_ev": 4.62, "gap_in_r2scan_ev": 3.67, "levels": [{"charges": "+2/+1", "above_valence_edge_in_hse06_ev": 1.64, "below_conduction_edge_in_hse06_ev": 2.98, "above_valence_edge_in_r2scan_ev": 0.93}, {"charges": "+1/0", "above_valence_edge_in_hse06_ev": 2.57, "below_conduction_edge_in_hse06_ev": 2.05, "above_valence_edge_in_r2scan_ev": 1.82}, {"charges": "0/−1", "above_valence_edge_in_hse06_ev": 3.07, "below_conduction_edge_in_hse06_ev": 1.55, "above_valence_edge_in_r2scan_ev": 2.5}], "vertical_levels": [{"from_charge": "+2", "to_charge": "+1", "above_valence_edge_in_hse06_ev": 3.08, "below_conduction_edge_in_hse06_ev": 1.54}, {"from_charge": "0", "to_charge": "+1", "above_valence_edge_in_hse06_ev": 0.83, "below_conduction_edge_in_hse06_ev": 3.79}, {"from_charge": "0", "to_charge": "−1", "above_valence_edge_in_hse06_ev": 4.06, "below_conduction_edge_in_hse06_ev": 0.56}, {"from_charge": "−1", "to_charge": "0", "above_valence_edge_in_hse06_ev": 2.11, "below_conduction_edge_in_hse06_ev": 2.51}], "u_by_charge_in_hse06_ev": {"+1": 0.93, "0": 0.5}, "neutral_formation_energy_as_first_relaxed_in_hse06_ev": 3.12, "neutral_formation_energy_as_first_relaxed_in_r2scan_ev": 3.18, "states_in_hse06": [{"charge": "+2", "unpaired_electrons": 1, "carriers": "on or beside the defect", "lowest_of_the_charges_tried_at_fermi_levels": "below 1.64 eV", "formation_energy_in_hse06_ev": -1.21, "formation_energy_in_r2scan_ev": 0.3, "correction_included_in_hse06_ev": 0.69, "atoms_with_most_spin": [{"atom": "Si108", "spin": 0.53, "from_where_the_vacancy_was_made_angstrom": 1.6, "bonds": "O at 1.63, N at 1.71, N at 1.75 Å"}], "unpaired_electrons_tried_in_either_method": [1], "starts": {"HSE06": 1, "r²SCAN": 20}, "largest_force_ev_per_angstrom": 0.023, "relaxed_positions_of_atoms_that_moved_over_0.15_angstrom": {"N8": [0.45, 0.43, 10.28], "N19": [3.06, 9.37, 5.45], "N23": [7.91, 8.0, 4.33], "N24": [5.88, 9.98, 3.32], "N29": [3.69, 8.54, 7.56], "N31": [3.43, 10.41, 3.06], "N37": [9.47, 6.07, 4.18], "N43": [7.99, 6.47, 1.68], "O49": [7.63, 10.4, 5.27], "O55": [5.54, 6.38, 0.74], "O60": [2.07, 1.42, 1.56], "O62": [3.97, 7.59, 3.67], "Si69": [4.79, 0.32, 2.78], "Si73": [8.4, 6.88, 3.19], "Si75": [4.52, 9.01, 2.94], "Si95": [1.57, 11.18, 0.82], "Si97": [3.77, 7.91, 5.98], "Si108": [6.65, 7.48, 1.2]}}, {"charge": "+1", "unpaired_electrons": 0, "carriers": "on or beside the defect", "lowest_of_the_charges_tried_at_fermi_levels": "above 1.64 eV and below 2.57 eV", "formation_energy_in_hse06_ev": 0.43, "formation_energy_in_r2scan_ev": 1.23, "correction_included_in_hse06_ev": 0.17, "shortest_new_or_shortened_unbridged_contacts_between_the_films_cations": ["Si75–Si108 at 2.33 Å"], "unpaired_electrons_tried_in_either_method": [0, 2], "starts": {"HSE06": 1, "r²SCAN": 32}, "largest_force_ev_per_angstrom": 0.043, "relaxed_positions_of_atoms_that_moved_over_0.15_angstrom": {"N23": [7.92, 8.01, 4.33], "N37": [9.51, 6.09, 4.18], "N43": [7.97, 6.44, 1.71], "O49": [7.57, 10.39, 5.31], "O55": [5.49, 6.37, 0.62], "O62": [4.05, 7.5, 3.67], "Si72": [10.72, 5.19, 3.34], "Si73": [8.44, 6.89, 3.2], "Si75": [5.18, 8.44, 2.75], "Si108": [6.61, 7.4, 1.23]}}, {"charge": "0", "unpaired_electrons": 1, "carriers": "on or beside the defect", "lowest_of_the_charges_tried_at_fermi_levels": "above 2.57 eV and below 3.07 eV", "formation_energy_in_hse06_ev": 3.0, "formation_energy_in_r2scan_ev": 3.05, "N_atoms_that_moved_over_1.2_angstrom_and_may_have_moved_the_defect": 1, "shortest_new_or_shortened_unbridged_contacts_between_the_films_cations": ["Si107–Si108 at 2.36 Å"], "atoms_with_most_spin": [{"atom": "Si73", "spin": 0.52, "from_where_the_vacancy_was_made_angstrom": 2.0, "bonds": "N at 1.73, N at 1.73, N at 1.75 Å"}], "other_minima": [{"uncorrected_energy_over_this_in_hse06_ev": 0.12, "unpaired_electrons": 1}], "unpaired_electrons_tried_in_either_method": [1], "starts": {"HSE06": 2, "r²SCAN": 22}, "largest_force_ev_per_angstrom": 0.039, "relaxed_positions_of_atoms_that_moved_over_0.15_angstrom": {"N18": [10.4, 5.69, 1.62], "N23": [8.05, 8.3, 4.63], "N37": [9.3, 6.22, 4.09], "N43": [6.64, 7.34, 2.63], "O49": [7.53, 10.72, 5.32], "Si73": [8.27, 7.33, 3.21], "Si75": [5.25, 8.37, 2.85], "Si107": [8.96, 5.83, 0.5], "Si108": [6.95, 6.97, 0.97]}}, {"charge": "−1", "unpaired_electrons": 0, "carriers": "on or beside the defect", "lowest_of_the_charges_tried_at_fermi_levels": "above 3.07 eV", "formation_energy_in_hse06_ev": 6.07, "formation_energy_in_r2scan_ev": 5.55, "correction_included_in_hse06_ev": 0.32, "N_atoms_that_moved_over_1.2_angstrom_and_may_have_moved_the_defect": 1, "shortest_new_or_shortened_unbridged_contacts_between_the_films_cations": ["Si107–Si108 at 2.32 Å"], "unpaired_electrons_tried_in_either_method": [0], "starts": {"HSE06": 1, "r²SCAN": 32}, "largest_force_ev_per_angstrom": 0.015, "relaxed_positions_of_atoms_that_moved_over_0.15_angstrom": {"N18": [10.4, 5.66, 1.61], "N23": [8.09, 8.33, 4.58], "N37": [9.32, 6.21, 4.08], "N43": [6.59, 7.31, 2.67], "O49": [7.5, 10.72, 5.33], "Si73": [8.37, 7.41, 3.05], "Si75": [5.27, 8.35, 2.86], "Si107": [8.92, 5.85, 0.54], "Si108": [6.94, 6.95, 1.01]}}], "notes_on_the_results": {"warnings": ["In Si₃N₄, in both HSE06 and r²SCAN, a longer search lowered a few sites of defects in place of N by 2 eV or more, as the network rebonded about them, so these formation energies are the least settled."]}}